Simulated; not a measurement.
{"formula": "CaLaCrTiO6", "space_group": "Pc", "property": "refractive index and optical absorption", "method": {"name": "r²SCAN+U by independent particles, moved to HSE06's gap, without excitons, local fields, phonons or spin–orbit coupling", "program": "dft", "known_error": "We have no test on magnets, and in our tests on 54 other crystals with direct gaps over 1.2 eV, it missed the refractive index measured below the gap by 3% on average."}, "notes": ["In a magnet one shift for all transitions is crude, and those within an ion's own shell, which colour many such crystals, are missing. r²SCAN+U misplaces the f levels of La, so the transitions from or to them are unreliable.", "The onsets share the error of HSE06's gap. In our tests on 44 magnetic insulators of 3d metals, HSE06 missed the measured gap, mostly an edge of absorption, by 0.7 eV on average, and was usually too wide.", "Coordinates of k are in the reciprocal axes of the conventional cell.", "The remaining notes are on the crystal's structure and ground state.", "In our tests on oxides, the gap in r²SCAN with a U missed measured ones by 0.5 eV on average, and was about as often too wide as too narrow.", "r²SCAN+U can choose the wrong magnetic order, or give one to a crystal that really has none."], "structure": {"cell": {"a": 5.449, "b": 5.483, "c": 9.446, "beta": 125.23}, "sites": [["Ca", "2a", 0, 0.2113, 0], ["La", "2a", 0.4877, 0.2764, 0.5009], ["Cr", "2a", 0.7414, 0.2509, 0.2499], ["Ti", "2a", 0.2432, 0.25, 0.7515], ["O", "2a", 0.0602, 0.0304, 0.2857], ["O", "2a", 0.4128, 0.4658, 0.2102], ["O", "2a", 0.4869, 0.0322, 0.7157], ["O", "2a", 0.5663, 0.2625, 0.9985], ["O", "2a", 0.9279, 0.2328, 0.502], ["O", "2a", 0.9963, 0.4611, 0.7896]], "relaxed_in": "r²SCAN+U (U = 1 eV on Cr and 1.4 eV on Ti)", "starting_structure": "a calculated one from the Materials Project"}, "values": {"refractive_index_at_long_wavelengths": 2.19, "electronic_permittivity": 4.8, "refractive_index_at_589_nm": 2.26, "birefringence_at_long_wavelengths": 0.009, "birefringence_at_589_nm": 0.009, "abbe_number": 25, "onset_of_direct_absorption_at_1_per_μm_eV": 4.12, "onset_above_band_gap_eV": 0.51, "onset_of_direct_absorption_at_10_per_μm_eV": 4.32, "direct_absorption_at_589_nm_per_μm": 0, "efficiency_of_an_ideal_solar_cell_0.5_μm_thick_by_direct_absorption_percent": 0.0}, "ground_state": {"method": "r²SCAN+U", "program": "dft", "energy_above_hull_meV_per_atom": 2, "magnetic_order": "antiferromagnetic"}, "notes_on_the_results": {"notes": ["Every transition is moved up by 1.28 eV, which makes the least direct gap 3.77 eV, as in HSE06. The band gap in HSE06 is 3.61 eV, and without phonons nothing is absorbed between the two.", "The transition across r²SCAN+U's least direct gap, at the zone-boundary point k = (0.5, 0.5, −0.5), is forbidden or nearly so: its Kane energy 2|p|²/m is under 0.01 eV. The first transition at that point whose mean Kane energy is 1 eV or more lies 1.61 eV higher.", "Direct absorption that is under 1 per μm, but can still matter in a thick piece, begins at the least direct gap of 3.77 eV.", "The polarisations' onsets lie close together: their spread, from where one reaches 1 per μm to where all do, is 0.06 eV.", "Up to 11 eV, the mean ε₂, smoothed, has peaks of 3.5 at 4.5 eV, 6.4 at 6.2 eV, 5.0 at 7.4 eV and 5.8 at 9.9 eV."]}, "run_times": {"this_property": ["HSE06 single point with band energies (20 atoms, 36 k-points, bands at 8 k-points, spin-polarised): 2.0 min on 16 vCPUs (AMD EPYC).", "r²SCAN+U single point with independent-particle optics, 2 runs (20 atoms, 200 k-points, spin-polarised): 1.9 min (1 k-point for the optics, 82 empty bands) and 76 min (108 empty bands) on 16 vCPUs (AMD EPYC).", "Together these used 21 vCPU-hours."]}}